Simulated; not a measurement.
{"material": "amorphous In₆₅Sn₂₅Ge₁₀ oxide", "family": "amorphous oxide semiconductors", "design": {"base": "In", "second": "Sn", "second_percent": 25, "third": "Ge", "third_percent": 10, "fourth": null, "fourth_percent": 0}, "nominal_atomic_percent": {"Ge": 3.74, "In": 24.3, "O": 62.62, "Sn": 9.35}, "method": "One cell of this glass, which learned potentials quenched from the melt and DFT then relaxed. One cell's values scatter about the glass's. Springs kept the hot anions from pairing. So fast a quench leaves more disorder than a real glass has, and the composition may really crystallise or unmix. VASP then calculated the cells in r²SCAN+rVV10 at one k-point, without spin. A cell counts as relaxed if no force is over 0.15 eV/Å. A learned potential proposes how the ions follow a strain or a field, and directions in which it slides are pinned. That can leave one cell's modulus a fifth too high. The moduli are Voigt's averages, an upper bound. Neighbours are counted within 1.32 times the cation's usual distance to its three nearest anions, and their means are over the cations. The mean bond length averages each kind of bond's median. The formation energy is from the elements' crystals and molecules, whose runs had their own cutoff and k-meshes, with no correction. The electrons' responses are plain r²SCAN's. ε∞ is from our DFT code, by perturbation theory on a 3×3×3 mesh, with the cells as VASP had relaxed them. The ions' part of κ is VASP's, with Born charges from a finite field at one k-point. The spectrum is VASP's, of independent electrons on a 3×3×3 mesh, with the empty bands raised by HSE06's shift. Tauc's line is fitted where α is 30,000 to 200,000 per cm, and no gap is given where it ends well below the cells' lowest transitions. The index is at 633 nm, from our DFT code's ε∞, with that spectrum's dispersion.", "check_against_measurements": {"summary": "Against measurements on dense films and bulk glasses of oxides and oxynitrides, this method's mean error, and its root-mean-square error in a change, were: density 1% low and 5% (45 cases); Young's modulus 18% low and 21% (29 cases); index 1% high and 3% (34 cases); dielectric constant κ 3% low and 37% (76 cases); Tauc gap 13% low and 23% (31 cases, and 1 with no value). Over amorphous materials of all sorts, they were 1% high and 2% for 50 bond lengths, and 1% high and 13% for 53 coordination numbers. No formation energy or thermal conductivity was compared. Those cases had ε∞ from VASP's finite field at one k-point, so the index and κ with our DFT code's ε∞ haven't been compared with measurements.", "properties": {"density": {"bar": "met", "least_change_taken_as_resolved": "12%"}, "Young's modulus": {"bar": "missed, with an error in a change of 21% (23% among films), against a bar of 11% and 64% for predicting no change", "least_change_taken_as_resolved": "26%"}, "refractive index": {"bar": "missed, with an error in a change of 4.1% among films, against a bar of 3.5% and 19% for predicting no change", "least_change_taken_as_resolved": "7%"}, "dielectric constant κ": {"bar": "missed, with an error in a change of 37% (45% among films), against a bar of 15% and 90% for predicting no change", "least_change_taken_as_resolved": "57%"}, "mean bond length": {"bar": "missed, with an error in a change of 2.7% among films, against a bar of 2% and 22% for predicting no change", "least_change_taken_as_resolved": "4%"}, "mean coordination number": {"bar": "missed, with an error in a change of 13% (15% among films), against a bar of 10% and 69% for predicting no change", "least_change_taken_as_resolved": "17%"}}}, "atoms_in_the_cell": {"Ge": 3, "In": 24, "O": 62, "Sn": 10}, "density_g_per_cm3": 6.65, "youngs_modulus_gpa": 110.84, "mean_coordination": 5.595, "mean_bond_length_angstrom": 2.105, "formation_energy_ev_per_atom": -1.783, "static_dielectric_constant": 14.339, "refractive_index": 2.145, "bulk_modulus_gpa": 105.645, "shear_modulus_gpa": 41.822, "electronic_dielectric_constant": 4.344, "hse06_gap_between_levels_at_gamma_ev": 2.251, "failures": [], "structure_from_the_learned_potential": {"cubic_cell_side_angstrom": 10.885, "positions_angstrom": {"Ge": [[9.141, 5.188, 0.773], [5.389, 10.57, 5.525], [9.316, 4.195, 6.248]], "In": [[10.518, 9.59, 7.646], [6.91, 5.459, 3.899], [2.418, 4.364, 2.517], [9.682, 3.074, 3.563], [9.074, 7.641, 2.395], [9.459, 6.338, 8.255], [2.184, 4.989, 8.163], [5.899, 2.443, 1.812], [7.775, 3.07, 9.516], [0.2, 9.677, 4.206], [9.538, 10.29, 10.838], [4.132, 6.754, 5.502], [3.915, 7.661, 9.404], [6.504, 10.427, 8.614], [5.009, 10.468, 0.702], [7.001, 7.837, 10.477], [2.93, 0.983, 3.389], [0.766, 6.221, 4.904], [2.914, 2.218, 0.112], [8.355, 1.236, 6.051], [5.934, 8.21, 3.023], [5.009, 2.321, 8.073], [7.868, 8.575, 5.704], [1.118, 6.707, 10.789]], "O": [[3.94, 3.888, 1.15], [6.584, 2.355, 6.513], [9.227, 3.198, 7.907], [7.46, 6.968, 8.732], [8.104, 5.28, 6.964], [8.746, 4.62, 4.533], [6.104, 7.583, 6.258], [9.829, 1.373, 2.405], [0.599, 0.202, 0.365], [4.88, 1.063, 4.528], [6.931, 10.391, 6.571], [10.035, 6.75, 0.691], [8.883, 4.832, 9.997], [10.121, 3.927, 1.546], [3.364, 3.184, 3.995], [4.302, 9.084, 2.11], [5.631, 4.997, 5.672], [3.998, 9.463, 5.457], [4.56, 0.29, 7.259], [1.307, 0.388, 8.253], [3.413, 0.311, 10.3], [5.295, 6.613, 10.699], [1.918, 6.298, 1.857], [6.033, 4.317, 8.694], [7.243, 8.49, 1.472], [5.016, 6.491, 3.535], [3.71, 3.303, 9.395], [2.929, 5.79, 9.962], [10.0, 2.617, 5.608], [9.564, 0.543, 7.619], [10.745, 7.666, 3.682], [9.464, 9.72, 2.026], [2.408, 5.294, 6.045], [5.368, 9.212, 9.908], [6.513, 3.639, 0.283], [0.959, 2.767, 10.086], [1.672, 2.387, 1.887], [7.845, 1.709, 4.062], [4.25, 6.427, 7.706], [1.227, 3.207, 7.435], [9.42, 8.046, 6.936], [0.524, 6.159, 8.915], [0.858, 4.17, 4.06], [6.844, 0.536, 1.493], [4.187, 1.234, 1.734], [3.831, 3.022, 6.543], [9.167, 10.25, 4.766], [10.591, 5.393, 6.493], [0.015, 9.069, 9.627], [2.308, 8.449, 0.303], [1.04, 9.436, 6.11], [7.956, 5.731, 1.918], [8.076, 9.551, 9.655], [6.39, 1.438, 9.362], [2.709, 9.07, 8.404], [7.763, 7.407, 4.002], [1.834, 10.009, 2.998], [6.086, 3.618, 3.416], [9.402, 1.626, 10.232], [1.992, 1.102, 5.31], [6.532, 9.883, 4.153], [2.484, 7.385, 4.329]], "Sn": [[2.019, 3.208, 5.59], [2.665, 10.442, 6.764], [1.788, 10.069, 9.962], [2.568, 8.157, 2.459], [8.155, 0.073, 3.006], [5.256, 3.028, 5.113], [4.862, 4.701, 10.425], [6.265, 5.912, 7.441], [10.811, 2.005, 8.44], [10.814, 2.094, 0.811]]}}, "structure_relaxed_by_dft": {"cubic_cell_side_angstrom": 10.876, "positions_angstrom": {"Ge": [[9.124, 5.185, 0.765], [5.382, 10.565, 5.521], [9.299, 4.179, 6.246]], "In": [[10.503, 9.576, 7.649], [6.897, 5.463, 3.9], [2.417, 4.377, 2.523], [9.68, 3.079, 3.554], [9.071, 7.631, 2.4], [9.451, 6.326, 8.244], [2.18, 4.963, 8.17], [5.94, 2.423, 1.83], [7.758, 3.065, 9.507], [0.195, 9.679, 4.192], [9.544, 10.266, 10.847], [4.125, 6.762, 5.501], [3.921, 7.661, 9.395], [6.54, 10.421, 8.613], [5.014, 10.47, 0.688], [7.005, 7.828, 10.477], [2.927, 0.991, 3.37], [0.758, 6.225, 4.917], [2.915, 2.224, 0.118], [8.347, 1.231, 6.037], [5.933, 8.22, 3.027], [4.987, 2.308, 8.07], [7.863, 8.563, 5.715], [1.115, 6.727, 10.77]], "O": [[3.925, 3.902, 1.15], [6.569, 2.342, 6.506], [9.211, 3.186, 7.898], [7.451, 6.964, 8.724], [8.087, 5.271, 6.959], [8.722, 4.602, 4.533], [6.096, 7.579, 6.256], [9.833, 1.362, 2.411], [0.607, 0.204, 0.36], [4.868, 1.07, 4.519], [6.931, 10.381, 6.568], [10.024, 6.749, 0.688], [8.867, 4.828, 9.977], [10.098, 3.917, 1.536], [3.357, 3.19, 3.992], [4.308, 9.081, 2.091], [5.618, 4.997, 5.667], [3.993, 9.441, 5.442], [4.543, 0.29, 7.238], [1.303, 0.388, 8.245], [3.417, 0.32, 10.286], [5.302, 6.608, 10.695], [1.918, 6.302, 1.843], [6.023, 4.305, 8.692], [7.252, 8.496, 1.475], [5.001, 6.498, 3.527], [3.693, 3.312, 9.384], [2.927, 5.803, 9.954], [9.997, 2.597, 5.595], [9.547, 0.535, 7.619], [10.731, 7.661, 3.692], [9.487, 9.703, 2.045], [2.398, 5.292, 6.05], [5.38, 9.209, 9.891], [6.514, 3.636, 0.295], [0.954, 2.775, 10.078], [1.67, 2.387, 1.895], [7.824, 1.72, 4.038], [4.247, 6.421, 7.703], [1.225, 3.187, 7.433], [9.423, 8.025, 6.93], [0.515, 6.123, 8.917], [0.845, 4.176, 4.055], [6.864, 0.521, 1.476], [4.207, 1.241, 1.73], [3.819, 3.024, 6.542], [9.155, 10.248, 4.773], [10.58, 5.375, 6.493], [0.031, 9.042, 9.628], [2.32, 8.455, 0.299], [1.032, 9.419, 6.1], [7.942, 5.726, 1.918], [8.098, 9.529, 9.646], [6.372, 1.431, 9.37], [2.714, 9.065, 8.385], [7.758, 7.405, 4.006], [1.839, 10.003, 2.993], [6.06, 3.636, 3.407], [9.388, 1.621, 10.231], [1.982, 1.097, 5.299], [6.526, 9.894, 4.143], [2.481, 7.374, 4.318]], "Sn": [[2.01, 3.205, 5.585], [2.654, 10.428, 6.747], [1.798, 10.065, 9.949], [2.578, 8.155, 2.455], [8.157, 0.07, 3.002], [5.244, 3.032, 5.109], [4.858, 4.7, 10.426], [6.254, 5.903, 7.439], [10.795, 1.997, 8.438], [10.807, 2.089, 0.811]]}}, "run_times": ["r²SCAN response to a field in our DFT code, 4 runs (99 atoms): 27 to 32 s each on one H100."]}